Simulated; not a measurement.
{"formula": "Ba2FeInO5", "space_group": "Cmc2_1", "property": "lattice thermal conductivity", "of": {"temperature_K": 600}, "method": {"name": "the phonons' Boltzmann equation with three-phonon, four-phonon and isotope scattering but none by spins, and wave-like tunnelling between branches, on forces from r²SCAN+U", "program": "The DFT code, phono3py 4.13 and FourPhonon 1.3, with our own scripts for the force constants", "known_error": "In our tests near 300 K, some in PBEsol, crystals that were too anharmonic for this method or had imaginary modes came out at 0.3 to 4 times the measured value."}, "notes": ["The crystal is taken as perfectly ordered, and any mixing of its elements on one kind of site, as in a solid solution, would usually lower the conductivity, and greatly if their masses differ widely.", "An element's sites are numbered in the order in which the structure lists them.", "Wavevectors q are in the reciprocal axes of the conventional cell. After ≡ comes the shortest equivalent one.", "The remaining notes are on the crystal's structure and ground state.", "In our tests on oxides, the gap in r²SCAN with a U missed measured ones by 0.5 eV on average, and was about as often too wide as too narrow.", "r²SCAN+U can choose the wrong magnetic order, or give one to a crystal that really has none."], "caution": "Some of these results are doubtful; see the notes after them.", "structure": {"cell": {"a": 3.465, "b": 15.149, "c": 10.933}, "sites": [["Ba", "4a", 0, 0.1122, 0], ["Ba", "4a", 0, 0.1321, 0.3658], ["Fe", "4a", 0, 0.4435, 0.2332], ["In", "4a", 0, 0.212, 0.6562], ["O", "4a", 0, 0.0532, 0.6568], ["O", "4a", 0, 0.2914, 0.0313], ["O", "4a", 0, 0.3209, 0.2872], ["O", "4a", 0, 0.349, 0.678], ["O", "4a", 0, 0.4981, 0.3827]], "relaxed_in": "r²SCAN+U (U = 2.5 eV on Fe)", "starting_structure": "a calculated one from the Alexandria database"}, "values": {"conductivity_W_per_m_K": null}, "ground_state": {"method": "r²SCAN+U", "program": "dft", "energy_above_hull_meV_per_atom": 89, "magnetic_order": "antiferromagnetic"}, "notes_on_the_results": {"notes": ["The conductivity isn't settled, since at 600 K the calculated widths of its phonons are on average 8.7% of their frequencies, and we trust this perturbation theory only up to 8%. The fitted force constants give no imaginary phonon.", "The solution itself came to 1.38 W/(m K), as a mean over directions. That and the figures below may be far off, and count as no values. In our tests, crystals that were too anharmonic mostly came out at 0.4 to 0.9 times their measured conductivities, but CuI at 4 times. The force constants were fitted to the forces in 40 randomly displaced supercells, with Born charges found by perturbation theory with PBEsol+U, on the crystal as relaxed in that, with a U of 3.5 eV on Fe.", "By direction, the solution came to 1.97 W/(m K) along a, 1.03 along b and 1.15 along c.", "The forces are those of the antiferromagnetic state that was calculated, at 0 K. Its spins then have less symmetry than the crystal, so the fit averages the force constants over their domains, and misses the harmonic forces by 0.1%. Heat that the spins carry is left out, and so is their scattering of phonons. That scattering would lower the lattice's part, above all where the spins are disordered. In our test at 300 K, MnF₂, MnO and MnTe, and NiO and Fe₂O₃ with a U, came out at 0.7 to 1.4 times their measured conductivities, but Cr₂O₃ at 3.4 times.", "The heat capacity is 2.48 MJ/(m³ K). In displacements as large as classical thermal motion's, the cubic forces are 27% of the harmonic ones. The strongest bonds set that figure, which says little of a loosely held atom. Over all the modes, most of which carry little heat, the phonons' widths are on average 8.7% of their frequencies. Four-phonon collisions make 17% of the scattering of those that carry the heat.", "Half of the heat is carried by phonons below 46 cm⁻¹, and nine tenths below 174, in a spectrum that reaches 674. Half is carried by free paths of over 8.3 nm, in modes that hold 0.71% of the heat capacity. Half is carried by phonons that are faster than 2.2 km/s, and half by those that live longer than 3.9 ps. These medians follow whichever modes still carry the heat, so more scattering can raise them.", "By frequency, in steps of 50 cm⁻¹ from zero, the shares of the heat are 56, 21, 10, 3, 1, 1, 1 and 1%, with 5% above 400. By branch, counted from the lowest at each wavevector, the first 6 carry 20, 22, 18, 4, 4 and 2%, and the other 48 together 30%.", "These are the 8 modes with the largest shares of the heat on this mesh of 390 wavevectors, each with its number of equivalent wavevectors, its frequency, speed and lifetime, and their joint share: branch 2 at q = (0, 1/3, 0), ×2, 20 cm⁻¹, 2.7 km/s, 30 ps, 3.5%; branch 1 at q = (0, 0, 1/5), ×2, 16 cm⁻¹, 2.5 km/s, 38 ps, 2.9%; branch 3 at q = (0, 0, 1/5), ×2, 25 cm⁻¹, 3.9 km/s, 15 ps, 2.9%; branch 2 at q = (1/13, 0, 0), ×2, 21 cm⁻¹, 2.8 km/s, 22 ps, 2.8%; branch 3 at q = (1/13, 0, 1/5), ×4, 46 cm⁻¹, 4.5 km/s, 4.9 ps, 2.5%; branch 2 at q = (0, 1/3, 1/5), ×4, 25 cm⁻¹, 2.6 km/s, 14 ps, 2.4%; branch 3 at q = (1/13, 0, 0), ×2, 39 cm⁻¹, 5.1 km/s, 5.8 ps, 2.4%; branch 2 at q = (0, 0, 1/5), ×2, 16 cm⁻¹, 2.5 km/s, 27 ps, 2.2%. The modes nearest Γ also stand for the longer waves that the mesh misses, so their shares, and those of the lowest frequencies, depend on the mesh. The four-phonon rates are sampled at random, so the lifetime and share of a mode that is scattered mostly that way can be far off.", "It would be 15% higher without four-phonon scattering, the same with one isotope of each element, and 1% lower by relaxation times, which treat every collision as resisting the flow. Tunnelling between modes gives 32% of it, or 0.45 W/(m K), which is left out of the shares of the heat above. Our own correction for the longest sound waves, which phono3py's mesh samples poorly, gives 10% of the conductivity. In grains of 100 nm, whose walls scatter every phonon, it is 1.23 W/(m K), or 89% as much. That includes 0.45 W/(m K) of tunnelling, which was calculated again with the walls' scattering added to the modes' widths. Of the heat in those grains, tunnelling aside, half is carried below 54 cm⁻¹ and nine tenths below 248, and the lowest three branches carry 53%. With tunnelling, the conductivity within such a grain is 1.81 W/(m K) along a, 0.90 along b and 0.99 along c. Tunnelling isn't calculated again for the mean values without four-phonon scattering and with one isotope of each element, but is held at 0.45 W/(m K).", "By the fitted force constants, the lowest optical mode at Γ is 62 cm⁻¹, moving the atoms mostly along a, with 53% of its kinetic energy on Ba (31% on Ba2 and 21% on Ba1) and 30% on In; and the lowest mode of the waves that double the cell, at the zone-boundary point q = (1, 0, 0) ≡ (0, 1, 0), is 26 cm⁻¹, with 54% of its kinetic energy on Ba (36% on Ba2 and 18% on Ba1), 28% on In and 12% on O. Under 40 cm⁻¹ the fit can be off by tens of cm⁻¹, and can hide a weak instability. A mode can be low because its atoms are heavy, so these shares needn't show which atom is held most loosely.", "At 600 K its phonons are strongly damped. Heat then also shifts their frequencies, which is left out, and can change the value by a third or more.", "A separate calculation of its harmonic spectrum, by frozen waves, found no imaginary mode at its own wavevectors.", "The remaining notes are on the crystal's structure and ground state.", "The crystal lies 89 meV per atom above another structure of this formula, one built by analogy with a form of Ba₂InGaO₅, in space group Ima2."]}, "run_times": {"this_property": ["Drawing of randomly displaced supercells: 2 s on 4 vCPUs (AMD EPYC).", "r²SCAN+U single point, 44 runs (spin-polarised): from 11 s (108 atoms, 2 k-points) to 6.0 min (180 atoms, 6 k-points) on 16 vCPUs, summing to 48 min.", "PBEsol+U single point (36 atoms, 20 k-points, spin-polarised): 83 s on 4 vCPUs (Intel Xeon).", "PBEsol+U single point (36 atoms, 72 k-points, spin-polarised): 57 s on 16 vCPUs (Intel Xeon).", "PBEsol+U relaxation (36 atoms, 20 k-points, spin-polarised, 7 steps): 51 s on 16 vCPUs (Intel Xeon).", "PBEsol+U single point with band energies, 2 runs (36 atoms, 72 k-points, spin-polarised): 2.2 min (bands at 27 k-points) and 3.1 min (bands at 70 k-points) on 16 vCPUs (Intel Xeon).", "PBEsol+U DFPT permittivity and Born charges with their ground state (36 atoms, 36 k-points, further k-points of its own for the field's response, spin-polarised): 3.2 min on 16 vCPUs (AMD EPYC).", "phono3py and FourPhonon, phonon Boltzmann transport with three-phonon scattering and randomly sampled four-phonon processes, after a fit of force constants to given forces (18 atoms, 390 three-phonon q-points): 4.4 min on 16 vCPUs (AMD EPYC).", "Together these used 17 vCPU-hours."]}}